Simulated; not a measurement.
{"formula": "TlBiP2S6", "space_group": "P2_1", "property": "electric field gradients and quadrupole couplings", "method": {"name": "r²SCAN", "program": "dft", "known_error": "In our tests on 74 crystals, 83 quadrupole couplings of various elements lay typically 10% from the measured ones, and within 25% four times in five, though small ones can be far off."}, "notes": ["The gradients are for atoms at rest. Vzz is the tensor's principal value of largest size. A coupling is the size of eQVzz/h, for the isotope's tabulated quadrupole moment Q (Stone, IAEA, INDC(NDS)-0833, 2021, and for Bi arXiv:2503.19488). A site's number counts its element's sites in the structure's order. The gradients are calculated with harder PAW data than usual, which can change the gradients at elements other than Bi by about a tenth.", "Spin–orbit coupling is left out, which can move the gradients at and beside Tl and Bi. In our tests it moved some heavy elements' by next to nothing, and Bi's in Bi₂Se₃ by over half.", "The remaining notes are on the crystal's structure and ground state.", "Without spin–orbit coupling, the gap in r²SCAN of a compound of Pb, Bi or Po can be far wider than the real one, as it is in PbTe and Bi₂Te₃.", "With spin–orbit coupling a gap in r²SCAN is usually too narrow, so it needn't be nearer the real one than the gap without."], "caution": "Some of these results are doubtful; see the notes after them.", "structure": {"cell": {"a": 6.684, "b": 7.519, "c": 9.936, "beta": 91.58}, "sites": [["Tl", "2a", 0.1944, 0, 0.0021], ["Bi", "2a", 0.2924, 0.2601, 0.4838], ["P", "2a", 0.1895, 0.7151, 0.3272], ["P", "2a", 0.3004, 0.4904, 0.2006], ["S", "2a", 0.071, 0.3017, 0.7521], ["S", "2a", 0.0903, 0.3001, 0.2304], ["S", "2a", 0.1546, 0.601, 0.5143], ["S", "2a", 0.3309, 0.5732, 0.0143], ["S", "2a", 0.411, 0.9034, 0.328], ["S", "2a", 0.4473, 0.9111, 0.692]], "relaxed_in": "r²SCAN", "starting_structure": "a measured one from the Crystallography Open Database"}, "values": {"sites": {"Tl": {"Vzz_1e21_V_per_m2": -2.54, "asymmetry": 0.87}, "Bi": {"Vzz_1e21_V_per_m2": -12.6, "asymmetry": 0.71, "Vzz_axis": "at 32° to its shortest bond (to S)", "isotope": "209Bi", "quadrupole_coupling_size_MHz": 129, "highest_NQR_line_MHz": 20.6}, "P1": {"Vzz_1e21_V_per_m2": -2.22, "asymmetry": 0.75}, "P2": {"Vzz_1e21_V_per_m2": -2.27, "asymmetry": 0.38}, "S1": {"Vzz_1e21_V_per_m2": 17.7, "asymmetry": 0.4, "isotope": "33S", "quadrupole_coupling_size_MHz": 29.8, "highest_NQR_line_MHz": 15.3}, "S2": {"Vzz_1e21_V_per_m2": 15.1, "asymmetry": 0.72, "isotope": "33S", "quadrupole_coupling_size_MHz": 25.3, "highest_NQR_line_MHz": 13.7}, "S3": {"Vzz_1e21_V_per_m2": 15.3, "asymmetry": 0.98, "isotope": "33S", "quadrupole_coupling_size_MHz": 25.7, "highest_NQR_line_MHz": 14.7}, "S4": {"Vzz_1e21_V_per_m2": 17.6, "asymmetry": 0.17, "isotope": "33S", "quadrupole_coupling_size_MHz": 29.5, "highest_NQR_line_MHz": 14.8}, "S5": {"Vzz_1e21_V_per_m2": 16.1, "asymmetry": 0.37, "isotope": "33S", "quadrupole_coupling_size_MHz": 27.0, "highest_NQR_line_MHz": 13.8}, "S6": {"Vzz_1e21_V_per_m2": 14.5, "asymmetry": 0.87, "isotope": "33S", "quadrupole_coupling_size_MHz": 24.3, "highest_NQR_line_MHz": 13.6}}}, "ground_state": {"method": "r²SCAN", "program": "dft", "energy_above_hull_meV_per_atom": 0, "magnetic_order": "none"}, "notes_on_the_results": {"notes": ["By Löwdin's projections, Bi's p orbital along the axis of Vzz holds 0.72 electrons, and the two across it 0.68 each on average. These counts move charge from anions to cations, so they compare only between sites with like neighbours, and to about 0.03 electron. In our tests an imbalance of under 0.2 electron followed the gradient poorly.", "Where the asymmetry is near 1, Vzz's sign and axis say little."]}, "run_times": {"this_property": ["r²SCAN single point with electric field gradients (20 atoms, 80 k-points, 800 eV cutoff): 34 s on 16 vCPUs (AMD EPYC).", "r²SCAN single point (20 atoms, 80 k-points): 24 s on 16 vCPUs (AMD EPYC).", "Together these used 15 vCPU-minutes."]}}